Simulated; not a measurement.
{"formula": "SrMoO3", "space_group": "P4/mmm", "property": "core-level binding energy in X-ray photoemission", "of": {"line": "O 1s"}, "method": {"name": "r²SCAN+U (U = 2.7 eV on Mo) without the valence electrons' spin–orbit coupling, with a core electron lifted to the Fermi level on one atom in a supercell of 40 atoms, and the valence electrons relaxed (ΔSCF)", "program": "dft", "known_error": "We have set no line with a U against a measurement. Without one, r²SCAN's own energies in crystals with a gap were usually too high, by up to 1.3 eV for a 1s line and 3.8 for others."}, "notes": ["The spins were started in the crystal's antiferromagnetic order.", "The energies are the calculation's own, with no measured line to set their scale. In the supercell, the DFT code's search for a lower state of the electrons was off. Satellites, vibrations and surfaces are left out.", "The remaining notes are on the crystal's structure and ground state.", "r²SCAN+U can choose the wrong magnetic order, or give one to a crystal that really has none.", "With a U, an order of the d orbitals can distort a crystal far more than it really does."], "caution": "Some of these results are doubtful; see the notes after them.", "values": {"binding_energy_from_the_fermi_level_eV": null, "counted_from": "the Fermi level"}, "structure": {"cell": {"a": 4.065, "c": 3.902}, "sites": [["Sr", "1a", 0, 0, 0], ["Mo", "1d", 0.5, 0.5, 0.5], ["O", "1c", 0.5, 0.5, 0], ["O", "2e", 0, 0.5, 0.5]], "relaxed_in": "r²SCAN+U (U = 2.7 eV on Mo)", "starting_structure": "a calculated one from the Materials Project"}, "ground_state": {"method": "r²SCAN+U", "program": "dft", "energy_above_hull_meV_per_atom": 30, "magnetic_order": "antiferromagnetic"}, "notes_on_the_results": {"notes": ["A magnetic oxide or halide that has no gap here may be a false metal, whose orbitals can rearrange throughout the supercell once the hole lowers the symmetry, and so make the hole too cheap. A check of that in a cell of another size gave no result, so these numbers aren't counted as this crystal's values.", "These are the figures that aren't counted. O1 529.80 eV and O2 529.23 eV. Their mean over the atoms is 529.42 eV.", "The remaining notes are on the crystal's structure and ground state.", "The crystal's relaxation began in space group Pm-3m with 5 atoms in the primitive cell, and didn't keep that symmetry.", "The crystal lies 30 meV per atom above another structure of this formula, one from the Materials Project in space group P-1.", "The crystal comes out as a metal with its U, which suits insulators: a U favours moments, and an order of charges or orbitals that would open a gap can be missed."]}, "run_times": {"this_property": ["r²SCAN+U single point (10 atoms, 300 k-points, spin-polarised): 23 s on 4 vCPUs (AMD EPYC).", "r²SCAN+U ΔSCF core-level binding energy from a ground state and a core-hole run, 3 runs (spin-polarised): from 25 s (20 atoms, 5×5×5 k-mesh) to 3.6 min (40 atoms, 75 k-points) on 16 vCPUs (AMD EPYC), summing to 5.0 min.", "r²SCAN single point (10 atoms, 300 k-points, spin-polarised): 23 s on 4 vCPUs (AMD EPYC).", "r²SCAN ΔSCF core-level binding energy from a ground state and a core-hole run, 2 runs (40 atoms, 75 k-points, spin-polarised): 64 s to 2.5 min each on 16 vCPUs (AMD EPYC).", "Together these used 2.3 vCPU-hours."]}}